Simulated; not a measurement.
{"formula": "Zr3Co6Si5", "space_group": "Pmmn", "property": "electric field gradients and quadrupole couplings", "method": {"name": "r²SCAN", "program": "dft", "known_error": "In our tests on 74 crystals, none a known magnet or with a U, 83 quadrupole couplings lay typically 10% from the measured ones, but small ones can be far off, and in four salts with nearly degenerate d orbitals Fe's Mössbauer splittings were mostly 1.6 to 3 times too large."}, "notes": ["The gradients are for atoms at rest. Vzz is the tensor's principal value of largest size. A coupling is the size of eQVzz/h, for the isotope's tabulated quadrupole moment Q (Stone, IAEA, INDC(NDS)-0833, 2021). A site's number counts its element's sites in the structure's order.", "The gradients are those of the magnetic state, whose order, uneven filling of the orbitals or slight distortion can give a site a gradient or an asymmetry that the structure's symmetry forbids. Where it makes a site's atoms differ, the largest is given. An NQR line leaves out the hyperfine field of that order, which would split it.", "The remaining notes are on the crystal's structure and ground state.", "r²SCAN puts the magnetic metals Cr, Fe and Co too low in energy beside many of their compounds, so one that has been made can seem unstable, most of all where that element is among its competing phases.", "r²SCAN can give a metal moments that are too large, or that the real one lacks, and can choose the wrong order."], "caution": "Some of these results are doubtful; see the notes after them.", "values": {"sites": {"Zr1": {"Vzz_1e21_V_per_m2": 5.48, "asymmetry": 0.02, "isotope": "91Zr", "quadrupole_coupling_size_MHz": 23.3, "highest_NQR_line_MHz": 7.0}, "Zr2": {"Vzz_1e21_V_per_m2": -5.65, "asymmetry": 0.29, "isotope": "91Zr", "quadrupole_coupling_size_MHz": 24.1, "highest_NQR_line_MHz": 7.1}, "Co1": {"Vzz_1e21_V_per_m2": 6.26, "asymmetry": 0.38, "Vzz_axis": "along c", "isotope": "59Co", "quadrupole_coupling_size_MHz": 63.6, "highest_NQR_line_MHz": 13.4}, "Co2": {"Vzz_1e21_V_per_m2": -1.18, "asymmetry": 0.74, "Vzz_axis": "along b", "isotope": "59Co", "quadrupole_coupling_size_MHz": 12.0, "highest_NQR_line_MHz": 2.43}, "Co3": {"Vzz_1e21_V_per_m2": -6.2, "asymmetry": 0.33, "Vzz_axis": "at 56° to its shortest bond (to Si)", "isotope": "59Co", "quadrupole_coupling_size_MHz": 62.9, "highest_NQR_line_MHz": 13.3}, "Co4": {"Vzz_1e21_V_per_m2": 2.8, "asymmetry": 0.35, "Vzz_axis": "at 89° to its shortest bond (to Si)", "isotope": "59Co", "quadrupole_coupling_size_MHz": 28.4, "highest_NQR_line_MHz": 6.01}, "Si1": {"Vzz_1e21_V_per_m2": 2.69, "asymmetry": 0.2}, "Si2": {"Vzz_1e21_V_per_m2": 3.48, "asymmetry": 1.0}, "Si3": {"Vzz_1e21_V_per_m2": 1.12, "asymmetry": 0.39}}}, "structure": {"origin_choice": 2, "cell": {"a": 3.799, "b": 11.479, "c": 8.504}, "sites": [["Zr", "2a", 0.25, 0.25, 0.2489], ["Zr", "4e", 0.25, 0.5604, 0.256], ["Co", "2b", 0.25, 0.75, 0.0728], ["Co", "2b", 0.25, 0.75, 0.4775], ["Co", "4e", 0.25, 0.087, 0.5095], ["Co", "4e", 0.25, 0.5651, 0.9156], ["Si", "2a", 0.25, 0.25, 0.6869], ["Si", "4e", 0.25, 0.1302, 0.9704], ["Si", "4e", 0.25, 0.5918, 0.6414]], "relaxed_in": "r²SCAN", "starting_structure": "a calculated one from the Alexandria database"}, "ground_state": {"method": "r²SCAN", "program": "dft", "energy_above_hull_meV_per_atom": 28, "magnetic_order": "ferrimagnetic"}, "notes_on_the_results": {"notes": ["By Löwdin's projections, Co1's d orbitals hold 7.85 electrons, and dxy + dx²−y² − (dxz + dyz)/2 − dz² is +0.04, with z along the axis of Vzz; Co3's d orbitals hold 7.97 electrons, and dxy + dx²−y² − (dxz + dyz)/2 − dz² is −0.13, with z along the axis of Vzz; Co4's d orbitals hold 7.97 electrons, and dxy + dx²−y² − (dxz + dyz)/2 − dz² is +0.04, with z along the axis of Vzz. These counts move charge from anions to cations, so they compare only between sites with like neighbours, and to about 0.03 electron. A positive imbalance makes Vzz more positive, but uneven p orbitals, which aren't counted, often outweigh it.", "At Zr1, Zr2, Si1, Si2 and Si3, a coarser mesh of k-points may change the gradient by up to a quarter, or by 0.04 × 10²¹ V/m² where it is small.", "Where the asymmetry is near 1, Vzz's sign and axis say little."]}, "run_times": {"this_property": ["r²SCAN single point with electric field gradients, 2 runs (28 atoms, spin-polarised): 78 s (144 k-points) and 1.9 min (280 k-points) on 16 vCPUs (AMD EPYC).", "r²SCAN single point (28 atoms, 216 k-points, spin-polarised): 3.7 min on 16 vCPUs (Intel Xeon).", "Together these used 1.8 vCPU-hours."]}}